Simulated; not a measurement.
{"formula": "ScCrAl5", "space_group": "P4/mmm", "property": "magnetocrystalline anisotropy and orbital moments", "method": {"name": "r²SCAN with spin–orbit coupling, in the projected form, by second variation, summed by tetrahedra", "program": "dft", "known_error": "On 20 ferromagnetic metals in our tests, given their measured structures and orders, it had the measured easy direction for 16 and the anisotropy constant within a factor of two for 10, but another order can reverse its sign. r²SCAN has no unique form for spins that can tilt. On 60 random magnets with small cells, in the DFT code but with smearing, older PAW data and coarser k-meshes, the spin–orbit part in its multicollinear form, which we trust less, differed from the projected form's by a median of 21%, and had the other sign for 6. In the projected form, second variation came within 10% of self-consistent runs for 56 of the 58 of those that had both."}, "notes": ["The anisotropy is for 0 K, and includes the dipolar energy. We haven't tested the orbital moments against measurements.", "The remaining notes are on the crystal's structure and ground state.", "r²SCAN puts the magnetic metals Cr, Fe and Co too low in energy beside many of their compounds, so one that has been made can seem unstable, most of all where that element is among its competing phases.", "r²SCAN can give a metal moments that are too large, or that the real one lacks, and can choose the wrong order."], "caution": "The crystal's structure or ground state is in some doubt; see the notes after the results.", "values": {"anisotropy_constant_MJ_per_m3": 0.033, "anisotropy_energy_meV_per_magnetic_atom": 0.025, "easy_axis": "c", "direction_is_clear_of_the_k_point_error": true, "orbital_moments_μB": {"spins along c": {"Cr": -0.005}, "spins along a": {"Cr": -0.005}}}, "structure": {"cell": {"a": 4.289, "c": 6.613}, "sites": [["Sc", "1a", 0, 0, 0], ["Cr", "1b", 0, 0, 0.5], ["Al", "1c", 0.5, 0.5, 0], ["Al", "4i", 0, 0.5, 0.2919]], "relaxed_in": "r²SCAN", "starting_structure": "a calculated one from the Alexandria database"}, "ground_state": {"method": "r²SCAN", "program": "dft", "energy_above_hull_meV_per_atom": 109, "magnetic_order": "antiferromagnetic"}, "notes_on_the_results": {"notes": ["In the calculated order, spins are parallel out to 6.07 Å, and opposed in all of the Cr–Cr pairs at 6.61 Å and in all at 7.88 Å. The real crystal's pattern can be another.", "Spin–orbit coupling is added to the collinear state by second variation. In r²SCAN the spin moments within atomic spheres are Cr ±2.76 μB.", "The easy axis is c. Spins at right angles to it, along a, cost 0.0250 meV per magnetic atom more, so K = 0.0329 MJ/m³, to within about 0.0057 from the k-points and how they are summed.", "In meV per magnetic atom, the energy along a less that along c is made of +0.067 from spin–orbit coupling in second variation with smearing, +0.002 from removing the smearing and −0.044 from the dipolar fields between the atoms (without a sample's shape). Half the change in each element's spin–orbit energy is Sc +0.009, Cr +0.051, Al +0.007. That splits what two elements cause together equally between them, and would add up to the first part if second order were exact.", "Orbital moments are means over a site's atoms, projected on orthogonalised (Löwdin) atomic orbitals, in second variation, and positive where parallel to the atom's spin.", "The dipolar part is summed over the spin density of the run without spin–orbit coupling. It leaves out each atom's field on itself, taking an atom to be all the points that lie nearest to it. With touching spheres as the atoms, it would be −0.046 meV per magnetic atom, in place of −0.044.", "In its projected form, r²SCAN sees the spin density only along the direction that is being tested, so a tilt of the spins away from that direction has no exchange field.", "The finest k-mesh has 1,152 points. The directions' energies are summed on it by tetrahedra, which have no smearing but converge more slowly with the k-mesh. The density, the spin and orbital moments and the elements' shares have a Gaussian smearing of 0.1 eV. The PAW data and the cutoff, of 528 eV, are the defaults of the DFT code.", "The remaining notes are on the crystal's structure and ground state.", "Against the structure on which the magnetic orders were first compared, the lowest one's relaxation strains the crystal by up to 2.3%."]}, "run_times": {"this_property": ["r²SCAN single point (14 atoms, 144 k-points, spin-polarised): 24 s on 4 vCPUs (Intel Xeon).", "NumPy and SciPy, dipolar sum over the spin density: 14 s on 4 vCPUs (Intel Xeon).", "r²SCAN single point with force-theorem magnetic anisotropy, continued from the converged state (14 atoms, 144 k-points, 1,152-point k-mesh for the non-self-consistent bands, spin-polarised): 2.6 min on 4 vCPUs (Intel Xeon).", "Together these used 13 vCPU-minutes."]}}